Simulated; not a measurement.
{"property": "how strain changes a hop's barrier", "host": "zinc-blende BN", "formula": "BN", "defect": "an interstitial Co", "symbol": "Co_i", "method": "Plane-wave PAW DFT, in a supercell of 256 sites with one k-point away from Γ, Gaussian smearing of 0.01 eV and no symmetry, at 0 K and without vibrations, dispersion or spin–orbit coupling. The starts are the lowest form and the highest saddle of the lowest path for long-range travel that a search with elastic bands had found in r²SCAN, without strain and with an older build. r²SCAN relaxed the atoms to 0.005 eV/Å without strain, and to 0.01 at each strain of the series. The saddle, to twice those forces, came from a minimum-mode search that tested its curvature and order once but not its ends, and was mostly followed by relaxations across that mode and our own Newton steps along it. HSE06 and PBEsol each moved the atoms again, without strain. Each method has its own lattice and elastic constants, and its cutoff's middle is 570 eV in r²SCAN, 510 eV in HSE06 and 510 eV in PBEsol. Each relaxed cell was searched for lower electronic states, with an open shell's net spin held. A strained one starts from the unstrained structure and magnetic order, so another form may come lower under strain. Dipoles come from the stress less the perfect supercell's, averaged over the defect's own symmetry. Charged formation energies have Kumagai and Oba's correction, with r²SCAN's static permittivity and its slope in the strain. Their dipoles take the band edge's own slope, in place of the program's estimated offset. A barrier is a plain difference of energies.", "known_error": "This kind missed its check against measurements. The main methods missed five measured migration volumes, all small, by 93% of their mean size on average. Only one was in a host with a gap, germanium, where r²SCAN has the right sign but over twice the size. No saddle's anisotropy was checked. A migration volume can depend on the supercell's size, mostly in oxides and Ge. In r²SCAN a larger supercell changed 13 of 77 migration volumes by over 10% and 0.5 Å³, with a median of 19% among those. Ten of them were among the 32 in oxides, and two among the five in Ge.", "definitions": "Strain and stress are positive in tension. The conventional cell's a lies along x and its b in the plane of x and y, and tensors are listed as xx, yy, zz, yz, xz and xy. The elastic dipole is minus the formation energy's slope in the strain, with the atoms' chemical potentials fixed. The relaxation volume is that energy's slope in the pressure, where 1 Å³ is 6.24 meV/GPa. It's the crystal's change of volume at a fixed number of sites. An atom's listed neighbours are only its nearest, and may leave out bonds that are over about a tenth longer. A charged defect's values depend on where its electrons go, and have the Fermi level tied to the valence band's top unless they name the conduction band. Where a strain splits either edge, dipoles and slopes take its mean. The barrier is the saddle's energy over the lowest form's, which needn't lie beside it, and leaves out the defect's formation. The migration dipole is the saddle's less the mean over the lowest form's orientations, and a positive migration volume means that pressure raises the barrier. Under biaxial strain the crystal is a film on the named plane with a free face, and under uniaxial stress a bar along the named direction with free sides, both by linear elasticity. Slopes are for the printed orientation under each equivalent plane or direction. The series takes at each sign the one that lowers the energy most, as if the defect could turn, and does so for the form and the saddle separately, so it gives the easiest copy of this hop, which needn't be enough for long-range travel. The barrier's slopes hold only while a strain splits the lowest form's orientations by less than kT.", "notes": ["Another saddle on the path lay within 0.15 eV of this one, and could become the highest under strain.", "This charge needn't be the stable one at a given Fermi level.", "At a biaxial strain of -2% in r²SCAN, the lowest form may have changed its form, as an atom moved 0.21 Å and its energy is 18 meV lower than the stresses account for."], "host_crystal": {"space_group": "F-43m", "a_b_c_Å": {"r²SCAN": [3.61, 3.61, 3.61], "HSE06": [3.596, 3.596, 3.596], "PBEsol": [3.606, 3.606, 3.606]}, "volume_per_atom_Å3": {"r²SCAN": 5.88, "HSE06": 5.81, "PBEsol": 5.86}, "bulk_modulus_GPa": {"r²SCAN": 390, "HSE06": 404, "PBEsol": 386}, "elastic_constants_in_r²SCAN_GPa": {"C11": 823, "C12": 174, "C44": 467}, "band_gap_eV": {"r²SCAN": 5.0, "HSE06": 5.8, "PBEsol": 4.29}, "gap_under_pressure_meV_per_GPa": {"r²SCAN": 3.3, "HSE06": 3.3, "PBEsol": 2.7}}, "lowest_form": {"charge": 1, "net_spin_μB": 2, "structure_in_r²SCAN": {"point_group_within_0.04_Å": "3", "in_words": "One Co lies between the sites, with 4 B at 1.79 to 1.83 Å and 6 N at 1.91 to 1.98 Å. The host's other largest moves are B by 0.32 Å, B by 0.32 Å and B by 0.31 Å. The largest moments, in μB, are 1.53 on Co.", "nearest_atoms_Å": ["Co 0.00 0.00 0.00", "B 1.17 -0.82 1.07", "B -1.07 1.17 0.82", "B -0.82 -1.07 -1.17", "B 1.06 1.05 -1.06", "N -1.90 0.16 -0.01", "N 0.01 -1.90 -0.16", "N 0.16 0.01 1.90", "N 1.98 0.08 -0.04", "N 0.04 1.98 -0.08", "N 0.08 0.04 -1.98"]}, "Bader_charges_and_volumes_in_r²SCAN": "Co +0.55 e and 6.6 Å³; the perfect host's B +2.26 e and 1.5 Å³; the perfect host's N -2.26 e and 10.3 Å³", "elastic_dipole_eV": {"r²SCAN": [36.9, 36.9, 36.9, 4.3, 4.3, -4.3], "HSE06": [34.9, 34.9, 34.9, 0.0, 0.0, 0.0], "PBEsol": [35.8, 35.8, 35.8, 4.5, 4.5, -4.5]}, "relaxation_volume_Å3": {"r²SCAN": 15.1, "HSE06": 13.8, "PBEsol": 14.8}, "relaxation_volume_with_the_Fermi_level_at_the_conduction_band_Å3": {"r²SCAN": 15.7, "HSE06": 14.4, "PBEsol": 15.3}}, "saddle": {"charge": 1, "net_spin_μB": 2, "structure_in_r²SCAN": {"point_group_within_0.04_Å": "m", "in_words": "One Co lies between the sites, with 1 B at 1.64 Å, 2 N at 1.71 Å, 2 B at 1.94 Å, 1 N at 1.99 Å, 1 N at 2.16 Å and 1 B at 2.29 Å. One B has 2 N at 1.38 to 1.46 Å and 1 Co at 1.64 Å, and lies 0.58 Å from a site of B, which in the perfect crystal has 4 neighbours at a mean 1.56 Å. The host's other largest moves are N by 0.38 Å and N by 0.38 Å. The largest moments, in μB, are 1.39 on Co, 0.12 on N and 0.12 on N.", "nearest_atoms_Å": ["B 0.20 0.77 -0.20", "Co -0.20 -0.77 0.20", "N 1.12 1.25 -1.12", "N -0.78 1.24 0.78", "N -0.99 -0.85 -1.31", "N 1.31 -0.85 0.99", "B -1.85 -1.69 -0.23", "B 0.23 -1.69 1.85", "N -0.78 -2.59 0.78", "B -1.68 0.18 1.68"]}, "Bader_charges_and_volumes_in_r²SCAN": "Co +0.42 e and 7.6 Å³; B +2.01 e and 2.1 Å³", "elastic_dipole_eV": {"r²SCAN": [39.0, 43.3, 39.0, -4.5, 16.7, 4.5], "HSE06": [39.6, 43.5, 39.6, -4.5, 17.4, 4.5], "PBEsol": [37.4, 41.3, 37.4, -4.1, 14.9, 4.1]}, "relaxation_volume_Å3": {"r²SCAN": 16.6, "HSE06": 16.2, "PBEsol": 16.1}, "relaxation_volume_with_the_Fermi_level_at_the_conduction_band_Å3": {"r²SCAN": 17.1, "HSE06": 16.7, "PBEsol": 16.5}}, "hop": {"largest_moves_between_its_ends": "Co by (0.6, -0.4, -0.9) Å", "barrier_eV": {"r²SCAN": 1.48, "HSE06": 1.6, "PBEsol": 1.33}, "migration_dipole_eV": {"r²SCAN": [2.1, 6.4, 2.1, -4.5, 16.7, 4.5], "HSE06": [4.7, 8.6, 4.7, -4.5, 17.4, 4.5], "PBEsol": [1.6, 5.5, 1.6, -4.1, 14.9, 4.1]}, "migration_volume_Å3": {"r²SCAN": 1.4, "HSE06": 2.4, "PBEsol": 1.2}, "slopes_of_the_barrier": {"meV_per_%_of_biaxial_strain": {"(0 0 1), (1 0 0)": {"r²SCAN": -76, "HSE06": -112, "PBEsol": -64}, "(0 1 0)": {"r²SCAN": -15, "HSE06": -56, "PBEsol": -7}}, "meV_per_%_of_strain_under_uniaxial_stress": {"[1 1 0], [0 1 -1]": {"r²SCAN": -82, "HSE06": -101, "PBEsol": -73}, "[1 -1 0], [0 1 1]": {"r²SCAN": 6, "HSE06": -12, "PBEsol": 8}, "[1 0 -1]": {"r²SCAN": 158, "HSE06": 144, "PBEsol": 143}, "[1 0 1]": {"r²SCAN": -173, "HSE06": -200, "PBEsol": -151}}}, "classical_rates_with_an_assumed_prefactor_of_1e13_per_s": {"at_400_°C": {"log10_of_hops_per_s": {"r²SCAN": 1.9, "HSE06": 1.0, "PBEsol": 3.1}, "factor_at_1_GPa_of_pressure": {"r²SCAN": 0.86, "HSE06": 0.77, "PBEsol": 0.88}, "range_of_the_methods_in_decades": 2.0}}}, "agreement_of_the_methods": "Each of the defect's volumes and slopes has 3 methods. Of the 11 that aren't close to zero, they differ on the sign of 1 (the uniaxial slope for the barrier on [1 -1 0]), and their range is a median 25% of the largest size.", "series_in_r²SCAN": {"hydrostatic_pressure": {"volume_change_%": [-1.5, 0.0, 1.5], "pressure_GPa": [6.04, 0.0, -5.69], "lowest_form": {"mean_distance_from_Co_to_its_4_nearest_B_Å": [1.764, 1.798, 1.813]}, "saddle": {"mean_distance_from_Co_to_its_1_nearest_B_Å": [1.631, 1.637, 1.643]}, "barrier_eV": [1.564, 1.485, 1.435]}, "biaxial_strain_on_(0 0 1)_unless_another_is_named": {"strain_%": [-2.0, -1.0, 0.0, 1.0, 2.0], "stress_GPa": [-19.91, -9.59, 0.0, 8.9, 17.17], "volume_change_per_unit_strain": 1.58, "lowest_form": {"mean_distance_from_Co_to_its_4_nearest_B_Å": [1.756, 1.778, 1.798, 1.813, 1.827]}, "saddle": {"plane": ["(0 1 0)", "(0 1 0)", null, "(0 0 1)", "(0 0 1)"], "mean_distance_from_Co_to_its_1_nearest_B_Å": [1.636, 1.636, 1.637, 1.646, 1.655]}, "barrier_eV": [1.568, 1.513, 1.485, 1.41, 1.334]}, "uniaxial_stress_along_[1 1 0]_unless_another_is_named": {"strain_%": [-1.0, 0.0, 1.0], "stress_GPa": [-9.6, 0.0, 8.99], "volume_change_per_unit_strain": 0.79, "lowest_form": {"direction": ["[1 1 0]", null, "[1 -1 0]"], "mean_distance_from_Co_to_its_4_nearest_B_Å": [1.797, 1.798, 1.81]}, "saddle": {"direction": ["[1 0 -1]", null, "[1 0 1]"], "mean_distance_from_Co_to_its_1_nearest_B_Å": [1.636, 1.637, 1.639]}, "barrier_eV": [1.407, 1.485, 1.411]}}, "run_times": ["r²SCAN relaxation and search for lower states of the perfect supercell, in the DFT code (256 atoms): 100 s on 8 vCPUs (AMD EPYC).", "r²SCAN relaxation and search for lower states, in the DFT code, 2 runs (257 atoms): 336 to 368 s each on 8 vCPUs (AMD EPYC 9755).", "r²SCAN relaxations and searches for lower states under strain of the perfect supercell, in the DFT code, 7 runs (256 atoms): 153 to 380 s each on 8 vCPUs (AMD EPYC).", "r²SCAN relaxations and searches for lower states under strain, in the DFT code (257 atoms): 3,955 s on 8 vCPUs (AMD EPYC 9755).", "r²SCAN saddle search and search for lower states, in the DFT code (257 atoms): 2,172 s on 8 vCPUs (AMD EPYC 9755).", "r²SCAN saddle searches and searches for lower states under strain, in the DFT code (257 atoms): 7,163 s on 8 vCPUs (Intel Xeon).", "HSE06 relaxation and search for lower states of the perfect supercell, in the DFT code (256 atoms): 29 s on one H200.", "HSE06 relaxation and search for lower states, in the DFT code (257 atoms): 55 s on one H100.", "HSE06 saddle search and search for lower states, in the DFT code (257 atoms): 39 s on one H100.", "PBEsol relaxation and search for lower states of the perfect supercell, in the DFT code (256 atoms): 63 s on 8 vCPUs (AMD EPYC).", "PBEsol relaxation and search for lower states, in the DFT code (257 atoms): 250 s on 8 vCPUs (AMD EPYC 9755).", "PBEsol saddle search and search for lower states, in the DFT code (257 atoms): 406 s on 8 vCPUs (AMD EPYC 9755)."]}